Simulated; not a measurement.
{"formula": "Sr4SnTe5", "space_group": "I4/mmm", "property": "refractive index and optical absorption", "method": {"name": "r²SCAN+rVV10 by independent particles, moved to HSE06's gap, without excitons, local fields, phonons or spin–orbit coupling", "program": "dft", "known_error": "In our tests on 54 crystals with direct gaps over 1.2 eV, it missed the refractive index measured below the gap by 3% on average, while Abbe numbers were about a quarter too high, and absorption near the edge was often only half the measured."}, "notes": ["If p, d or f levels of Te form a band edge, spin–orbit coupling mixes them, which can shrink the spread between polarisations.", "The onsets share the error of HSE06's gap. In our tests on 150 semiconductors to which it gave 1 to 4 eV, HSE06 missed the measured gap by 0.3 eV on average, and was up to about 1 eV too narrow in ionic ones.", "Coordinates of k are in the reciprocal axes of the conventional cell.", "The remaining notes are on the crystal's structure and ground state.", "Without spin–orbit coupling, a narrow gap in r²SCAN+rVV10 of a compound of Sb, Te, Hg or Tl can be too wide as well as too narrow.", "With spin–orbit coupling a gap in r²SCAN+rVV10 is usually too narrow, so it needn't be nearer the real one than the gap without."], "caution": "Some of these results are doubtful; see the notes after them.", "structure": {"cell": {"a": 4.669, "c": 33.121}, "sites": [["Sr", "4e", 0, 0, 0.1994], ["Sr", "4e", 0, 0, 0.4011], ["Sn", "2a", 0, 0, 0], ["Te", "2b", 0, 0, 0.5], ["Te", "4e", 0, 0, 0.0978], ["Te", "4e", 0, 0, 0.3002]], "relaxed_in": "r²SCAN+rVV10", "starting_structure": "a calculated one from the Alexandria database"}, "values": {"refractive_index_at_long_wavelengths": 2.99, "electronic_permittivity": 9.01, "refractive_index_at_589_nm": 2.36, "refractive_index_at_589_nm_by_polarisation": {"across c": 2.05, "along c": 2.98}, "birefringence_at_long_wavelengths": 0.498, "birefringence_at_589_nm": 0.933, "abbe_number": null, "onset_of_direct_absorption_at_1_per_μm_eV": 1.22, "onset_above_band_gap_eV": 0.0, "onset_of_direct_absorption_at_10_per_μm_eV": 1.6, "direct_absorption_at_589_nm_per_μm": 34, "efficiency_of_an_ideal_solar_cell_0.5_μm_thick_by_direct_absorption_percent": 32.4}, "ground_state": {"method": "r²SCAN+rVV10", "program": "dft", "energy_above_hull_meV_per_atom": 20, "magnetic_order": "none"}, "notes_on_the_results": {"notes": ["Every transition is moved up by 0.21 eV, which makes the least direct gap 1.22 eV, as in HSE06. That is also its band gap.", "The transition across r²SCAN+rVV10's least direct gap, at the zone-boundary point k = (0.5, 0, 0.5), is allowed: its Kane energy 2|p|²/m is 2.26 eV, as a mean over polarisations (3.4 across c and 0.00 along c).", "Some polarisation reaches 1 per μm at 1.22 eV, and at 2.68 eV all of them do, a spread of 1.46 eV. By axis, it is first reached at 1.22 eV across c and 2.68 eV along c.", "Up to 8 eV, the mean ε₂, smoothed, has peaks of 13 at 1.9 eV, 13 at 4.0 eV and 7.5 at 6.3 eV.", "Light of 589 nm lies above the direct gap, so the index there is the real part of a complex one, which we haven't tested and which can change fast with the wavelength. The mean index doesn't rise from 656 nm to 486, where it is 4.10 and 2.54, so it has no Abbe number.", "The mean indices, the absorption, its onsets and the efficiency are from n and k averaged over the three principal polarisations, whose permittivities are the eigenvalues of the complex tensor. The electronic permittivity is the mean of those eigenvalues in the static limit, and so needn't be the mean index squared. At 589 nm the three polarisations have indices of 2.05, 2.05 and 2.98, and coefficients 4πk/λ of 51, 51 and 0.01 per μm. Where the polarisations differ much, a real film or powder can be far from their mean, depending on its grains' size and orientation. Strong transitions at lower photon energies push at least one polarisation's ε₁ near or below zero there. Local fields and those transitions' lifetimes would move and weaken that resonance, so the values at this wavelength are only rough.", "Sunlight (AM1.5G) offers 39.0 mA/cm² above the band gap of 1.22 eV, of which a film 500 nm thick on a mirror, with no reflection at its front, absorbs 38.1. With only the radiative loss of a perfect absorber with that gap, a film's efficiency would be 32.4%.", "Spin–orbit coupling, which is left out, narrows the least direct gap by 0.14 eV, and may move the onsets by as much."]}, "run_times": {"this_property": ["HSE06 single point with band energies (10 atoms, 49 k-points, bands at 4 k-points): 35 s on 16 vCPUs (AMD EPYC).", "r²SCAN+rVV10 single point with independent-particle optics, 2 runs (10 atoms, 49 k-points): 28 s (1 k-point for the optics, 38 empty bands) and 6.1 min (82 empty bands) on 4 vCPUs (AMD EPYC).", "Together these used 36 vCPU-minutes."]}}